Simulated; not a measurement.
{"formula": "BaFeAtO6", "space_group": "P312", "property": "magnetic ground state among collinear orders", "method": {"name": "r²SCAN+U (U = 2.5 eV on Fe)", "program": "dft", "known_error": "On oxides and halides with a U in our tests, it told rightly whether a magnet has a net moment or is an antiferromagnet in 158 of 184, missed measured ordered moments by 0.3 μB on average, and gave an order to 10 of 11 that really have none."}, "notes": ["The moments are spins alone, and a site's is that within a sphere whose radius is about 0.4 of its atom's shortest bond.", "The values with spin–orbit coupling rest on a further run, with no atom moved and the spins started along c. All the others leave it out.", "Nearly all the compounds of At from which the hull is built are copies of like elements' compounds, so a missing competing phase is likelier than usual.", "Spin–orbit coupling, left out unless a result names it, is strong in At. In our r²SCAN tests it raised four astatides' formation energies by 0.2 eV per At atom, lowered KAtF₄'s by as much, and narrowed the astatides' gaps by up to 0.9 eV.", "In our tests on oxides, the gap in r²SCAN with a U missed measured ones by 0.5 eV on average, and was about as often too wide as too narrow."], "caution": "Some of these results are doubtful; see the notes after them.", "values": {"magnetic_order": "antiferromagnetic", "kind_of_order_is_decided_in_this_method": true, "net_moment_μB_per_formula_unit": 0.0, "site_moments_μB": {"Fe": [4.01, -4.01], "O": [0.09, -0.09]}, "with_spin_orbit": {"sizes_of_spin_moments_μB": {"Fe": 4.0}}, "without_it_on_the_same_k_points": {"sizes_of_spin_moments_μB": {"Fe": 4.01}}, "list_of_orders": [{"order": "the ground state's order (spins opposed in 2/3 of the Fe–Fe pairs at 5.37 Å and all at 5.78 Å)", "energy_meV_per_magnetic_atom": -5.3}, {"order": "spins opposed in 2/3 of the Fe–Fe pairs at 5.37 Å and none at 5.78 Å", "energy_meV_per_magnetic_atom": -5.2}, {"order": "spins opposed in none of the Fe–Fe pairs at 5.37 Å and all at 5.78 Å", "energy_meV_per_magnetic_atom": -0.2}, {"order": "parallel spins", "energy_meV_per_magnetic_atom": 0}]}, "structure": {"cell": {"a": 5.367, "c": 5.781}, "sites": [["Ba", "1a", 0, 0, 0], ["Fe", "1d", "1/3", "2/3", 0.5], ["At", "1f", "2/3", "1/3", 0.5], ["O", "6l", 0.3876, 0.0047, 0.6963]], "relaxed_in": "r²SCAN+U (U = 2.5 eV on Fe)", "starting_structure": "a guess, made by putting other elements into another crystal's structure, with its cell estimated from like compounds, by learned potentials and a fit to DFT's volumes"}, "ground_state": {"method": "r²SCAN+U", "program": "dft", "energy_above_hull_meV_per_atom": 38}, "notes_on_the_results": {"notes": ["By their coarse meshes of k-points, the list's energies can be several meV off.", "Spins are opposed in 2/3 of the Fe–Fe pairs at 5.37 Å and in all at 5.78 Å. The spins form alternating (101) layers, 3.6 Å apart.", "This is the lowest state found from five collinear starts. The list's distances and energies, per Fe, are from rougher runs with fewer k-points, on the structure relaxed from parallel spins. With the full k-points, and relaxed only where that promised a gain, this state lies 5.3 meV per Fe below parallel spins. Relaxing this order promised next to no gain, so its structure is the one to which the parallel start relaxed. The list leaves out the state without moments, which lies at +2616."]}}